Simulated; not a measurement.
{"formula": "BaCaZnP2", "space_group": "Cmc2_1", "property": "point defect", "of": {"defect": "C on P's site", "site": ["P", "4a", 0, 0.1563, 0.5543]}, "method": {"name": "r²SCAN+rVV10 supercell at one k-point, searched from several starting structures in PBEsol, corrected for its size, and set against HSE06's band edges", "program": "VASP 6.6.1, with our DFT code for the band edges and the permittivity, and pydefect 0.10.1 for the correction", "known_error": "Twenty-four acceptors' levels were 0.26 eV from measured ones on average, and mostly too deep; formation energies were 0.5 eV off for Schottky and Frenkel pairs, nearly all in halides, and a like calculation of neutral oxygen vacancies was 0.8 eV off."}, "notes": ["Charges from +1 to −1 were calculated, in a supercell of 50 atoms whose images lie 10.9 Å apart. There, at one mean-value k-point, away from Γ, VASP relaxed eleven defect structures with PBEsol, and then, with r²SCAN+rVV10, the best at each charge that the defect held. A relaxation stops, often at its first step in the second functional, once it is predicted to gain under 4 meV more in the first or 8 meV in the second, and that gain is counted. One that runs out of steps may have up to 50 meV left. The size correction (after Kumagai and Oba) uses a static permittivity of 15.6 to 18.4 by axis. Of two sites it is on the one that is lowest at a charge of −1, by 0.28 eV in PBEsol. Its other charges were started only there, and on another site its levels may differ."], "caution": "Some of these results are doubtful; see the notes after them.", "values": {"host_band_gap_eV": 1.19, "stable_charges": [0, -1], "transition_levels": [{"charges": "0/-1", "above_valence_band_eV": 0.52, "below_conduction_band_eV": 0.68}], "formation_energy_with_fermi_level_at_valence_band_top_eV": {"+1": 2.95, "0": 2.75, "-1": 3.26}, "formation_energy_with_fermi_level_in_mid_gap_eV": 2.67, "growth_for_these_energies": {"favours_the_defect": "most", "chemical_potentials_from_elements_at_0_K_eV": {"C": -0.04, "P": -1.85}, "in_equilibrium_with": ["solid BaC₆ from the Materials Project", "solid Ba₃P₂ from the Materials Project", "solid BaZn₁₃ from the Materials Project", "solid BaCa₂P₂ (structure by analogy)"]}, "unpaired_electrons": {"0": 1, "-1": 0}, "capture_of_a_carrier": {"charge_before": 0, "captures": "electron", "zero_phonon_line_eV": 0.68, "relaxation_energy_eV": 0.3, "mean_phonon_energy_meV": 24, "huang_rhys_factor": 12.2, "classical_barrier_to_nonradiative_capture_eV": 0.12, "emission_peak_if_radiative_eV": 0.38, "emission_width_at_300_K_eV": 0.3}}, "structure": {"cell": {"a": 4.205, "b": 16.826, "c": 6.932}, "sites": [["Ba", "4a", 0, 0.2021, 0], ["Ca", "4a", 0, 0.0251, 0.2988], ["Zn", "4a", 0, 0.4114, 0.1404], ["P", "4a", 0, 0.1563, 0.5543], ["P", "4a", 0, 0.446, 0.5078]], "relaxed_in": "r²SCAN+rVV10", "starting_structure": "a calculated one from the Open Quantum Materials Database"}, "ground_state": {"method": "r²SCAN+rVV10", "program": "our DFT code", "energy_above_hull_meV_per_atom": 0, "magnetic_order": "none"}, "notes_on_the_results": {"notes": ["Aligned by the mean electrostatic potential, HSE06's valence-band top lies 0.23 eV below r²SCAN+rVV10's, and its conduction-band bottom 0.15 eV above r²SCAN+rVV10's, whose gap is 0.82 eV with the supercell's settings. Unless it is said below, a deep level stays put while those edges move, so its depth changes by that edge's shift.", "No positive state was found to be stable in the gap (though the crossing (+1/0) lies only 0.20 eV inside the valence band).", "At a charge of −1, it has 2 Zn at 2.13 Å, 2 Ca at 2.62 to 3.47 Å and 3 Ba at 2.94 to 3.02 Å, where P had 2 Zn at 2.46 Å, 2 Ca at 2.83 to 3.49 Å and 3 Ba at 3.19 Å. At a charge of 0, with one unpaired electron and 64% of the atoms' spin on one C, it has 2 Zn at 2.13 Å, 2 Ca at 2.69 to 3.30 Å and 3 Ba at 2.90 to 3.23 Å, where P had 2 Zn at 2.46 Å, 2 Ca at 2.83 to 3.49 Å and 3 Ba at 3.19 Å, and lies 0.3 Å off the site.", "At a charge of 0 the defect can capture an electron from the conduction-band bottom, which frees 0.68 eV. The atoms then move, by 2.5 amu^½ Å in mass-weighted distance, and give 0.30 eV to phonons, so the emission peaks at 0.38 eV. Of that relaxation, 0.09 eV is the correction for the cell's size, mostly for the ions' polarisation beyond it. The motion and its forces are only those within the cell. By the forces that set off that motion, the phonons' mean energy is 24 meV, and so the Huang–Rhys factor is 12. That makes the band 0.20 eV wide at half its height in the cold, and 0.30 eV at 300 K. The two states' parabolas cross 0.12 eV up, which is the classical barrier to capture without light. Any error in HSE06's gap passes into these energies. Stiff modes rule the phonons' mean energy, so the Huang–Rhys factor is a lower bound. In our tests in GaN, this method's emission peaks were 0.15 to 0.9 eV too low.", "At a charge of +1, where it isn't stable, the last carriers may be the band's own, which only so small a cell holds near the defect. Only the nearest neighbours are listed, so longer bonds may be left out.", "The remaining notes are on the crystal's structure and ground state.", "At its size, the gap in r²SCAN+rVV10 is typically 20 to 40% too narrow, by our tests, and can be under half the real one."]}, "run_times": {"this_property": ["Our DFT code, r²SCAN single point, 2 runs (10 atoms): 11 s (48 k-points) and 21 s (162 k-points) on 4 vCPUs (AMD EPYC).", "Our DFT code, r²SCAN single point with band energies (10 atoms, 135 k-points, bands at 99 k-points): 15 s on 16 vCPUs (AMD EPYC).", "Our DFT code, r²SCAN single point with band energies (10 atoms, 135 k-points, bands at 8 k-points): 18 s on 4 vCPUs (AMD EPYC).", "Our DFT code, HSE06 single point (10 atoms, 80 k-points): 99 s on 16 vCPUs (AMD EPYC).", "Our DFT code, r²SCAN single point with band energies (10 atoms, 135 k-points, bands at 4 k-points): 17 s on 4 vCPUs (AMD EPYC).", "Our DFT code, r²SCAN DFPT Γ-point phonons, permittivity and Born charges with their ground state (10 atoms, 135 k-points, further k-points of its own for the field's response): 72 s on 16 vCPUs (AMD EPYC).", "pydefect, finite-size charge corrections, 16 runs: 1 to 4 s each on 4 vCPUs, summing to 39 s.", "Its runs, timed or not, include those on the perfect crystal, and any on an element, but not those behind its hull of competing phases."]}}